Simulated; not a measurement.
{"film": "Ni2Si", "face": "δ-Ni₂Si(100)", "precursor": "Ni(dmap)2", "co_reactants": ["Si2Cl6", "H2"], "abbreviations": {"Hdmap": "1-dimethylamino-2-propanol, C5H13NO", "dmap": "1-dimethylamino-2-propoxide, C5H12NO"}, "about": "A calculated cycle of thermal atomic layer deposition (ALD), in growth on one face of the film itself, so it says nothing of nucleation on another material. Its values are calculated, and use a measurement only where they say so. The precursor and the process may never have been tried, and volatility wasn't calculated. * marks an adsorbed species, (g) a gas and (s) a solid. Formulas show which atoms are joined, and no multiple bonds.", "caveat": "In rev-vdW-DF2's tests of this slab with Cl, CO and an adatom, a finer k-mesh than the energies' moved an energy of adsorption by up to 0.007 eV (0.5%), a wider cell (where the site was the same) by 0.009 eV (0.7%), and more held layers by 0.07 eV (5.0%), where the percentages are of those energies' mean size. The film is taken to be this form of the crystal, though it may grow in another, or be amorphous.", "series": ["Thermal ALD on δ-Ni₂Si(100) with Si2Cl6 and then H2, in which the metal's precursor changes", "Thermal ALD on δ-Ni₂Si(100) from Ni(dmap)2, in which the co-reactant changes", "Thermal ALD from Ni(dmap)2 and Si2Cl6 and then H2, in which the film or its face changes"], "conditions": "Ni(dmap)2 at 10 Pa for 2 s, then Si2Cl6 at 100 Pa for 10 s, then H2 at 100 Pa for 10 s, each followed by 5 s in vacuum.", "method": {"slab": "The slab was cut from the crystal at rev-vdW-DF2's lattice (a = 5.016, b = 3.715, c = 7.040 Å), and is 6.9 Å thick, with its lowest 44% of atoms held and Ni outermost. In rev-vdW-DF2 it had the lowest surface energy, by only 1 to 3%, of 57 endings of 9 low-index faces that aren't polar, each in its smallest cell, at chemical potentials midway between those of the film's equilibria with its two neighbouring solids.", "dft": "Plane-wave PAW DFT in our DFT code. Each adsorbed fragment and each step was calculated alone on a slab about 11 to 14 Å wide. Learned potentials proposed poses and paths, and rev-vdW-DF2 gave the structures and the adsorbates' harmonic vibrations. r²SCAN+rVV10, optB88-vdW and RPBE are single points on those. optB88-vdW is close kin to rev-vdW-DF2, so their agreement shows little. RPBE has no dispersion, and can leave a molecule unbound on those structures, which acts as a false barrier to its landing, so its kinetics means little for bulky precursors.", "network": "The steps were listed by rule: the loss of each ligand, the scissions of small fragments, chosen transfers of H and of ligands, and the ways to volatile products. A step outside that list may be faster. A metal complex or silane that any of our cycles doses is taken only in the pose in which it lands, even where a step makes it on the face. Some have a form that is lower by 0.2 to about 2 eV, so such a step can be far too slow. A larger ligand breaks down only by the one or two routes that a rough search with the learned potential PET-MAD found easiest, and takes H in one order. That choice matters: for one Ru precursor, adding other cycles' carbon fragments cut the growth 7 to 600 times, and the precursor's own deposition thousands of times.", "rates": "Harmonic transition-state theory, on the adsorbates' own modes less a saddle's lowest, with those under 50 cm⁻¹ raised to that, and ideal gases with their full entropy. There's no tunnelling, and equivalent paths count once. Diffusion and a molecule's landing in its adsorbed state are assumed to have no barrier. An atom joins or leaves a solid, with no barrier, as a bare adatom. On a flat face a lone one usually lies well above the solid, so the last ligand may leave more easily at a real step or island. A metal atom can also do so with one of the face's O, as at a kink, and in a further run with one halogen. Either can give etching, which may or may not be real. Where DFT's layers of a compound film's own elements, or of Al or Zn, gather into islands, atoms also pass straight between those and the solids, which can speed etching as well as growth, though a step's values are a lone adatom's. Other atoms first have to leave theirs.", "simulation": "Our own mean-field rate equations, with 15 sites a nm² and nothing fitted to measurements, ran from the clean face for up to 100 cycles. Residues can go on building up for thousands, so even a growth that isn't marked as still changing may later fall, or stop. By-products never return, one with a metal, Si or B but no C or H leaves no faster than its vapour pressure in that functional allows (where it isn't also a reactant, and the calculated solids and 100 Pa of O2 can make it up; RPBE's is often many powers of ten above the others', and can give false etching), and the face keeps its structure. In a cycle, residues stay on top and block the face, and a solid that their chemical potentials favour is only noted. The precursor was also run by itself, on the steps that all its cycles on this face share, and once more with its metal's carbides, nitrides, oxides and phosphides free to grow and one atomic layer of the film within reach. Any carbon of its own can also become graphite, with no barrier, in a third such run, and in no other. In those three its own O, and its N except on a nitride, are crowded as its other fragments are. No other solid has a surface of its own, so the model can miss the growth of an oxide that ends a real window. The cycles ended sooner only where they repeated exactly, or were very slow to integrate. Any others are marked as still changing if their deposit varied by over 5% plus 0.005 atoms a nm² in the last 30, unless they swing. A swing's mean can depend on the time steps. The metal and each calculated compound of the film's two elements can grow, with no barrier to nucleation or to mixing, though a bare metal atom reaches a compound only through its pure solid, and one atomic layer of the earlier film can react in each cycle, or in the whole of a reactant's run by itself. Many windows rest on that depth. Si or B that nothing takes up stays adsorbed, so its dose limits itself by assumption. Bare foreign adatoms that are under 1e-20 a site name no solid, unless the face also holds islands of them, or bare carbon chains.", "crowding": "A fragment's binding weakens as in DFT's layers of it, or of one with the same two or more atoms other than H, and steeply beyond the densest, which a small cell can make too sharp for a large ligand. Any other, and NH3, is raised by the layer's spreading pressure times its van der Waals footprint, and if it's volatile by at most its binding. Any attraction in DFT's layers is left out, unless single atoms gather into islands. A gas with a calculated vapour pressure counts as volatile above 1e-4 Pa, a sharp switch that can itself start or stop the growth. Only this cycle's own layers lend their curves, so another cycle on this face may crowd the same fragment differently. A molecule that may lie on top of the layer takes almost no room, so one that evaporates slowly can pile up past a layer. A metal complex's saddle is raised as its reactants are, and any other by the mean of its two sides. There are no hydrogen bonds between unlike species, so NH3 and H2O are hindered too much. In 5678 of our rev-vdW-DF2 calculations of a fragment or a saddle in a layer of another, made after this rule was chosen, the mean rise was 0.52 eV, and 0.80 eV by this rule, whose mean error was 0.50 eV (77% of the rises' mean size). 40% of those layers were of O, CO, Cl or F, and 75% on pure metals. A full layer can jam, since a step's products need their whole size in it, which can give a false lack of growth. Growth can be very sensitive to those sizes: making one residue 7% smaller cut one cycle's a hundredfold, and giving fragments that differ only in H their own sizes, in place of one, moved some onsets by over 200 K, in several functionals alike. The model also assumes that H crowds only H, that bare metal atoms crowd only each other, that a co-reactant's own O, N, halogen, Si, B, Al or Zn species crowd only each other (but for O beside a halide or oxide precursor), and that all the rest crowd each other. In DFT's layers those groups do crowd each other. The assumption stands in for a real layer's defects and for reactions on top of it, so the groups' amounts can add up to more than a real face holds. One further run has a single group. Where a layer was calculated in two cells, and its lone fragment binds more strongly in the wider one than in the narrower, that gain is left out, as is any smaller repulsion."}, "checks_against_measurements": ["This model missed our pass mark against published processes (70% of each outcome right, and temperatures within 50 K, better than guessing their median and 75% in order). So did an earlier version, whose cases guided its changes. It ran at its own doses, on flat faces, and is fitted to no case, but wasn't built blind to any. Growth counted, self-limited or not, at any temperature that the paper tried, unless one foreign solid stayed favoured. The figures are rev-vdW-DF2's. Its new cases are too few for a pass. Of 6 processes that grew the metal, it grew it in 3, but all of those are just old cases with one more dose. In 6 that grew an oxide or a nitride, it grew no metal, but nothing else either. For 7 precursors, its temperatures of decomposition were a mean 219 K from the published ones (42% of the absolute temperature; +162 K with its sign), or 120 K (23%; +40 K) if their carbon can become graphite, against 85 K for guessing their median. Many of the published ones are only upper bounds, and one is disputed. On the old cases, which are no test of the changes, it grew the metal in 19 of the 24 that did (RPBE in 4, and rev-vdW-DF2 in 2 if every adsorbate crowds every other), and wrongly in 3 of the 11 that didn't. It was off by 78 K (16%; +58 K) in 18 lowest reported temperatures of growth, against 47 K for guessing, and by 267 K (50%; +255 K) in 8 of decomposition, or 126 K (24%; +37 K) with graphite, against 86 K. Temperatures outside 50 to 650 °C count as those ends, and without graphite 9 of the 15 precursors didn't decompose below 650 °C. Most of the processes that grew the metal burn the ligands of Ru, Rh or Ir, and none confirms the model's growth from a chloride, or of a silicide or an aluminide.", "Against the tabulated enthalpies of 26 whole reactions of 12 precursors (halides, carbonyls and RuO₄), for each molecule of precursor, the mean absolute error was 1.57 eV (47% of the mean size) in rev-vdW-DF2, 1.59 (47%) in r²SCAN+rVV10, 1.94 (57%) in optB88-vdW and 1.76 (52%) in RPBE. Every one was too far uphill in every method, so the methods' spread doesn't show this error. VASP repeated three of them in all but RPBE, and was a further 0.05 to 0.36 eV uphill (2% to 13% of the error). In rev-vdW-DF2, 93 differences between them of over 0.3 eV (5.1 on average) were 15% off, and 95% had the right sign. So rev-vdW-DF2 missed our pass mark (0.5 eV and 15%). For 3 that burn two precursors' ligands, the mean absolute error was 5.53 eV (8.9% of the mean size) in rev-vdW-DF2, 4.46 (7.1%) in r²SCAN+rVV10, 5.67 (9.1%) in optB88-vdW and 4.88 (7.8%) in RPBE. So rev-vdW-DF2 missed our pass mark (the same).", "Against 15 barriers of small molecules on Ru, Rh, Ir and NiAl, derived from measurements (three are those of functionals that match molecular beams, one of them RPBE), the mean absolute error was 0.41 eV (46% of the mean size) in rev-vdW-DF2, 0.50 (55%) in r²SCAN+rVV10, 0.35 (39%) in optB88-vdW and 0.16 (18%) in RPBE. On average rev-vdW-DF2 put the 7 from the gas 0.56 eV (77%) too low, the 5 splittings on the surface 0.29 eV (31%) too low and the 3 recombinations 0.28 eV (22%) too high. In rev-vdW-DF2, 29 differences between them of over 0.2 eV (0.87 on average) were 58% off, and 86% had the right sign. So rev-vdW-DF2 missed our pass mark (0.2 eV and 25%, with differences under 50% off and 85% right in sign). RPBE met it. Trends between faces are barely tested. No measured case had a halogen, a precursor or a large ligand, or was on Mo or a silicide.", "Against 9 binding energies of H, O and small molecules on Ru, Rh and Ir, derived from measurements, the mean absolute error was 0.33 eV (29% of the mean size) in rev-vdW-DF2, 0.49 (43%) in r²SCAN+rVV10, 0.33 (29%) in optB88-vdW and 0.29 (25%) in RPBE. In rev-vdW-DF2, all of them were too strong. RPBE's error is mostly that of NH₃ and two alkanes, which it binds too weakly or not at all. In rev-vdW-DF2, 7 differences between them of over 0.2 eV (0.61 on average) were 25% off, and 100% had the right sign. So rev-vdW-DF2 missed our pass mark (0.2 eV and 25%, with differences under 50% off and 85% right in sign). Trends between faces are barely tested. No measured case had a halogen, a precursor or a large ligand, or was on Mo or a compound."], "this_network": {"fragments": 128, "steps": {"with a saddle": 187, "with no saddle on their lowest proposed path": 2, "with an estimated top": 2, "dropped, since a fragment of theirs falls apart by itself": 1}, "layers": 23}, "how_steps_are_given": "All are for the bare face, and count from reactants that lie apart, so crowding changes them. A rate is the constant times each reactant's coverage, and a landing's is for one site at its dose's pressure. The lists of fastest steps rank only scissions, chosen transfers and desorption, and not additions or most other reverse steps, which may be faster.", "cycle": {"simulation": "rev-vdW-DF2's at 375 °C", "outcome": "self-limited growth; a dose converts or removes nearly all of the main solid within reach, so the amounts may depend on that assumed depth", "its mean cycle's balance for each Ni atom, to two figures, without traces but with side reactions, which an endless supply of gas can make huge": "Ni(dmap)2(g) + 1.1 Si2Cl6(g) → 0.49 Ni2Si(s) + 0.1 SiCl3OCH(CH2N(CH3)2)(CH3)(g) + 1.2 CH3N(CH3)CH2C(CH3)O(g) + 1.4 SiCl4(g) + 0.63 CH3CHCH2(g) + 0.24 SiCl2(g) + 0.65 HCN(g) + 0.28 CO(g) + 1.2 H2(g) + 0.24 CH4(g) + 0.33 HCl(g) + 0.34 H2O(g)", "route": "One closed route along that cycle's net flows, for one unit of Ni2Si. Others run beside it, so its net reaction needn't be the balance. On balance this route takes up no H2.", "net": {"reaction": "2 Ni(dmap)2(g) + 2 Si2Cl6(g) → Ni2Si(s) + 4 CH3N(CH3)CH2C(CH3)O(g) + 3 SiCl4(g) + 2 H2(g)", "electronic energy, and free energy at 200, 300 and 400 °C with each gas at 1 bar, in eV": {"rev-vdW-DF2": [0.25, -4.78, -5.67, -6.56], "r²SCAN+rVV10": [0.87, -4.16, -5.05, -5.94], "optB88-vdW": [0.72, -4.31, -5.2, -6.09], "RPBE": [-1.45, -6.47, -7.37, -8.26]}, "by_other_methods": {"about": "Enthalpy at 298 K, partly from measurement. The gases and the solid's free atoms are in each method, in Gaussians, with rev-vdW-DF2's vibrations. The atoms condense by their elements' measured enthalpies of sublimation (CRC Handbook, 2000), and a compound forms from its elements in rev-vdW-DF2. It has no spin–orbit coupling, whose lowering of a heavy atom would put deposition further downhill. No rate or simulation uses it. Against the tabulated enthalpies of 12 reductions of gaseous halides and oxides by H₂, the mean absolute error was 0.46 eV (20% of the mean size) in ωB97M-V, 0.55 (23%) in ωB97M(2) and 0.35 (15%) in CCSD(T). So ωB97M-V missed our pass mark (0.5 eV and 15%). On the 26 reactions by which the slabs' methods were checked, the mean absolute error was 0.72 eV (21% of the mean size) in ωB97M-V, 0.85 (25%) in ωB97M(2) and 0.32 (9.4%) in CCSD(T). On the 3 that burn ligands, the mean absolute error was 1.68 eV (2.7% of the mean size) in ωB97M-V, 1.68 (2.7%) in ωB97M(2) and 0.32 (2.1%) in CCSD(T) (on the 1 that gave a value). No scored case had Rh or Ir. The double hybrid ωB97M(2) can break down on Ni and Co complexes: it gives 4.0 eV for Ni(CO)4 → Ni + 4 CO, over twice CCSD(T)'s 1.9. No scored case had Co.", "enthalpy_at_25_°C_eV": {"CCSD(T)": 0.8, "ωB97M-V": -0.72, "ωB97M(2)": 1.19}}}, "doses": [{"dose": "Ni(dmap)2", "sum": "2 Ni(dmap)2(g) + 2/3 Si* → 2/3 Ni3Si(s) + 4 CH3N(CH3)CH2C(CH3)O(g) + 2 H2(g)", "steps": [{"step": "Ni(dmap)2(g) → Ni(dmap)2*", "times": "2", "rev-vdW-DF2": [-2.64, 0.0, 3.7, 3.7, 3.6], "r²SCAN+rVV10": [-3.05, 0.0, 3.7, 3.7, 3.6], "optB88-vdW": [-2.81, 0.0, 3.7, 3.7, 3.6], "RPBE": [-0.37, 0.0, 1.3, 0.8, 0.5]}, {"step": "Ni(dmap)2* → Ni(dmap)* + dmap*", "times": "2", "note": "Its top is the highest of several saddles.", "rev-vdW-DF2": [-1.8, 0.43, 9.4, 10.1, 10.6], "r²SCAN+rVV10": [-1.67, 0.63, 7.2, 8.3, 9.1], "optB88-vdW": [-1.76, 0.52, 8.4, 9.3, 10.0], "RPBE": [-1.87, 0.52, 8.4, 9.3, 10.0], "bonds_at_the_saddle": "Ni–O 3.12 Å", "log10_prefactor": 13.9}, {"step": "Ni(dmap)* → Ni(CH3N(CH3)CH2C(CH3)O)* + H*", "times": "2", "rev-vdW-DF2": [0.35, 0.81, 6.6, 7.9, 8.8], "r²SCAN+rVV10": [0.28, 0.79, 6.8, 8.1, 8.9], "optB88-vdW": [0.5, 0.89, 5.8, 7.2, 8.2], "RPBE": [0.46, 0.84, 6.3, 7.6, 8.6], "bonds_at_the_saddle": "C–H 1.93 Å", "log10_prefactor": 15.0}, {"step": "Ni(CH3N(CH3)CH2C(CH3)O)* → Ni* + CH3N(CH3)CH2C(CH3)O*", "times": "2", "note": "Its lowest proposed path had no saddle. Any further barrier is the height of a pose on that path over the lowest one.", "rev-vdW-DF2": [0.07, 0.4, 8.3, 9.1, 9.6], "r²SCAN+rVV10": [0.12, 0.49, 7.3, 8.2, 8.9], "optB88-vdW": [0.05, 0.35, 8.8, 9.5, 9.9], "RPBE": [0.02, 0.27, 9.7, 10.2, 10.5], "log10_prefactor": 12.6}, {"step": "dmap* → CH3N(CH3)CH2C(CH3)O* + H*", "times": "2", "rev-vdW-DF2": [0.53, 1.1, 2.9, 4.7, 6.0], "r²SCAN+rVV10": [0.53, 1.14, 2.5, 4.4, 5.8], "optB88-vdW": [0.61, 1.17, 2.2, 4.1, 5.5], "RPBE": [0.43, 1.19, 2.0, 4.0, 5.4], "bonds_at_the_saddle": "C–H 1.65 Å", "log10_prefactor": 14.4}, {"step": "CH3N(CH3)CH2C(CH3)O* → CH3N(CH3)CH2C(CH3)O(g)", "times": "4", "rev-vdW-DF2": [2.02, 2.02, -0.7, 2.9, 5.3], "r²SCAN+rVV10": [2.35, 2.35, -4.2, 0.0, 2.9], "optB88-vdW": [2.06, 2.06, -1.1, 2.5, 5.0], "RPBE": [0.53, 0.53, 13.0, 13.1, 13.1], "log10_prefactor": 20.6}, {"step": "2 H* → H2*", "times": "2", "rev-vdW-DF2": [-0.04, 0.4, 9.3, 10.1, 10.7], "r²SCAN+rVV10": [-0.05, 0.37, 9.7, 10.4, 10.9], "optB88-vdW": [-0.09, 0.4, 9.4, 10.2, 10.7], "RPBE": [-0.01, 0.47, 8.7, 9.6, 10.2], "bonds_at_the_saddle": "H–H 1.59 Å", "log10_prefactor": 13.7}, {"step": "H2* → H2(g)", "times": "2", "rev-vdW-DF2": [0.58, 0.58, 9.0, 9.9, 10.6], "r²SCAN+rVV10": [0.73, 0.73, 7.4, 8.6, 9.5], "optB88-vdW": [0.52, 0.52, 9.7, 10.5, 11.1], "RPBE": [0.37, 0.37, 11.2, 11.7, 12.1], "log10_prefactor": 15.0}, {"step": "Ni* → Ni(s)", "times": "2", "reaction_energy_eV": {"rev-vdW-DF2": -0.06, "r²SCAN+rVV10": -0.2, "optB88-vdW": -0.02, "RPBE": 0.08}}, {"step": "1/2 Ni(s) + Si* → 1/2 NiSi2(s)", "times": "4", "reaction_energy_eV": {"rev-vdW-DF2": -0.05, "r²SCAN+rVV10": -0.16, "optB88-vdW": -0.03, "RPBE": 0.04}}, {"step": "3/5 NiSi2(s) → 1/5 Ni3Si(s) + Si*", "times": "10/3", "reaction_energy_eV": {"rev-vdW-DF2": -0.21, "r²SCAN+rVV10": -0.09, "optB88-vdW": -0.21, "RPBE": -0.28}}]}, {"dose": "Si2Cl6", "sum": "2/3 Ni3Si(s) + 2 Si2Cl6(g) → Ni2Si(s) + 3 SiCl4(g) + 2/3 Si*", "steps": [{"step": "Si2Cl6(g) → Si2Cl6*", "times": "2", "rev-vdW-DF2": [-1.1, 0.0, 4.7, 4.7, 4.6], "r²SCAN+rVV10": [-1.34, 0.0, 4.7, 4.7, 4.6], "optB88-vdW": [-1.19, 0.0, 4.7, 4.7, 4.6], "RPBE": [0.27, 0.27, -3.3, -2.6, -2.0]}, {"step": "Si2Cl6* → 2 SiCl3*", "times": "2", "note": "Its top isn't a converged saddle, but is held where a learned potential's was.", "rev-vdW-DF2": [-2.08, 0.31, 9.7, 10.3, 10.7], "r²SCAN+rVV10": [-2.19, 0.42, 8.5, 9.3, 9.8], "optB88-vdW": [-1.97, 0.37, 9.1, 9.8, 10.2], "RPBE": [-1.87, 0.57, 7.0, 8.0, 8.7], "log10_prefactor": 13.0}, {"step": "SiCl3* → SiCl2* + Cl*", "rev-vdW-DF2": [-0.22, 0.22, 10.3, 10.7, 10.9], "r²SCAN+rVV10": [-0.31, 0.11, 11.4, 11.6, 11.7], "optB88-vdW": [-0.08, 0.37, 8.7, 9.3, 9.8], "RPBE": [-0.03, 0.39, 8.4, 9.1, 9.6], "bonds_at_the_saddle": "Si–Cl 2.92 Å", "log10_prefactor": 12.6}, {"step": "SiCl2* → SiCl* + Cl*", "rev-vdW-DF2": [-0.13, 0.1, 11.6, 11.8, 11.9], "r²SCAN+rVV10": [-0.01, 0.17, 10.9, 11.2, 11.4], "optB88-vdW": [-0.16, 0.09, 11.8, 11.9, 12.0], "RPBE": [-0.35, 0.09, 11.7, 11.9, 12.0], "bonds_at_the_saddle": "Si–Cl 2.75 Å", "log10_prefactor": 12.7}, {"step": "SiCl* → Cl* + Si*", "rev-vdW-DF2": [-0.21, 0.32, 8.9, 9.5, 9.9], "r²SCAN+rVV10": [-0.26, 0.32, 9.0, 9.6, 10.0], "optB88-vdW": [-0.17, 0.35, 8.6, 9.2, 9.7], "RPBE": [0.03, 0.52, 6.8, 7.8, 8.4], "bonds_at_the_saddle": "Si–Cl 2.28 Å", "log10_prefactor": 12.3}, {"step": "SiCl3* + Cl* → SiCl4*", "times": "3", "rev-vdW-DF2": [1.15, 1.55, -4.1, -1.2, 0.8], "r²SCAN+rVV10": [1.18, 1.62, -4.9, -1.9, 0.2], "optB88-vdW": [1.1, 1.54, -4.0, -1.1, 0.9], "RPBE": [1.02, 1.52, -3.9, -1.0, 1.0], "bonds_at_the_saddle": "Si–Cl 2.08 Å", "log10_prefactor": 12.4}, {"step": "SiCl4* → SiCl4(g)", "times": "3", "rev-vdW-DF2": [0.95, 0.95, 6.8, 8.4, 9.4], "r²SCAN+rVV10": [1.14, 1.14, 4.7, 6.6, 8.0], "optB88-vdW": [0.99, 0.99, 6.4, 8.0, 9.1], "RPBE": [-0.09, 0.0, 13.0, 13.1, 13.1], "log10_prefactor": 16.7}, {"step": "Ni3Si(s) + Si* → Ni3Si2(s)", "times": "2/3", "reaction_energy_eV": {"rev-vdW-DF2": -0.3, "r²SCAN+rVV10": -0.4, "optB88-vdW": -0.27, "RPBE": -0.22}}, {"step": "2 Ni3Si2(s) → 3 Ni2Si(s) + Si*", "times": "1/3", "reaction_energy_eV": {"rev-vdW-DF2": -0.19, "r²SCAN+rVV10": -0.08, "optB88-vdW": -0.22, "RPBE": -0.27}}]}]}, "competing_reactions": {"fastest_steps_of_each_reactant_and_ligand": {"Ni(dmap)2*": [{"step": "Ni(dmap)2* → Ni(dmap)* + dmap*", "values": "as above"}, {"step": "Ni(dmap)2* → Ni(CH3N(CH3)CH2C(CH3)O)(dmap)* + H*", "rev-vdW-DF2": [-0.62, 1.15, 2.6, 4.5, 5.8], "r²SCAN+rVV10": [-0.58, 1.13, 2.8, 4.6, 5.9], "optB88-vdW": [-0.43, 1.28, 1.3, 3.4, 4.8], "RPBE": [-0.24, 1.28, 1.3, 3.3, 4.8], "bonds_at_the_saddle": "C–H 1.63 Å", "log10_prefactor": 14.6}, {"step": "Ni(dmap)2* → Ni(CH3N(CH2)CH2CH(CH3)O)(dmap)* + H*", "rev-vdW-DF2": [-0.54, 1.11, 2.4, 4.2, 5.5], "r²SCAN+rVV10": [-0.54, 1.2, 1.4, 3.4, 4.8], "optB88-vdW": [-0.28, 1.19, 1.6, 3.5, 4.9], "RPBE": [0.04, 1.22, 1.2, 3.3, 4.7], "bonds_at_the_saddle": "C–H 1.58 Å", "log10_prefactor": 14.0}, {"step": "Ni(dmap)2* → Ni(dmap)2(g)", "rev-vdW-DF2": [2.64, 2.64, -8.8, -4.0, -0.7], "r²SCAN+rVV10": [3.05, 3.05, -13.1, -7.6, -3.7], "optB88-vdW": [2.81, 2.81, -10.5, -5.5, -1.9], "RPBE": [0.37, 0.37, 13.0, 13.1, 13.1], "log10_prefactor": 19.2}], "Si2Cl6*": [{"step": "Si2Cl6* → 2 SiCl3*", "values": "as above"}, {"step": "Si2Cl6* → SiCl2SiCl3* + Cl*", "rev-vdW-DF2": [-1.62, 0.27, 9.5, 10.0, 10.3], "r²SCAN+rVV10": [-1.72, 0.32, 8.9, 9.5, 9.9], "optB88-vdW": [-1.48, 0.31, 9.1, 9.6, 10.0], "RPBE": [-1.23, 0.45, 7.6, 8.4, 9.0], "bonds_at_the_saddle": "Cl–Si 2.10 Å", "log10_prefactor": 12.3}, {"step": "Si2Cl6* → Si2Cl6(g)", "rev-vdW-DF2": [1.1, 1.1, 6.4, 8.3, 9.5], "r²SCAN+rVV10": [1.34, 1.34, 3.8, 6.1, 7.7], "optB88-vdW": [1.19, 1.19, 5.5, 7.5, 8.9], "RPBE": [-0.27, 0.0, 13.0, 13.1, 13.1], "log10_prefactor": 17.9}], "H2*": [{"step": "H2* → 2 H*", "rev-vdW-DF2": [0.04, 0.44, 9.3, 10.0, 10.5], "r²SCAN+rVV10": [0.05, 0.41, 9.6, 10.2, 10.7], "optB88-vdW": [0.09, 0.48, 8.9, 9.6, 10.2], "RPBE": [0.01, 0.48, 8.9, 9.7, 10.2], "bonds_at_the_saddle": "H–H 1.59 Å", "log10_prefactor": 13.9}, {"step": "H2* → H2(g)", "values": "as above"}], "dmap*": [{"step": "dmap* → CH3N(CH2)CH2CH(CH3)O* + H*", "rev-vdW-DF2": [0.41, 1.04, 3.4, 5.1, 6.2], "r²SCAN+rVV10": [0.38, 1.0, 3.7, 5.3, 6.5], "optB88-vdW": [0.51, 1.12, 2.5, 4.3, 5.6], "RPBE": [0.53, 1.17, 1.9, 3.9, 5.2], "bonds_at_the_saddle": "C–H 1.73 Å", "log10_prefactor": 14.2}, {"step": "dmap* → CH3N(CH3)CH2C(CH3)O* + H*", "values": "as above"}]}, "the_precursor_alone": {"about": "One dose and purge of the precursor on the clean face at 400 °C, in rev-vdW-DF2's simulation.", "gases_given_off_less_taken_up_per_nm2": {"H2(g)": 21, "CH3N(CH3)CH2C(CH3)O(g)": 8.1, "Ni(dmap)2(g)": -6.2, "HCN(g)": 4.2, "CO(g)": 1.9, "CH4(g)": 0.66, "C2H2(g)": 0.27}, "left_on_each_nm2": {"CHCHC*": 4.5, "Ni*": 2.5, "O*": 2.2, "SiOCH(CH2N(CH3)2)(CH3)*": 0.23}, "one_of_its_routes": "Ni(dmap)2(g) → Ni* + 2 CH3N(CH3)CH2C(CH3)O(g) + H2(g)", "steps": [{"step": "Ni(dmap)2(g) → Ni(dmap)2*", "values": "as above"}, {"step": "Ni(dmap)2* → Ni(dmap)* + dmap*", "values": "as above"}, {"step": "Ni(dmap)* → Ni(CH3N(CH3)CH2C(CH3)O)* + H*", "values": "as above"}, {"step": "Ni(CH3N(CH3)CH2C(CH3)O)* → Ni* + CH3N(CH3)CH2C(CH3)O*", "values": "as above"}, {"step": "dmap* → CH3N(CH3)CH2C(CH3)O* + H*", "values": "as above"}, {"step": "CH3N(CH3)CH2C(CH3)O* → CH3N(CH3)CH2C(CH3)O(g)", "times": "2", "values": "as above"}, {"step": "2 H* → H2*", "values": "as above"}, {"step": "H2* → H2(g)", "values": "as above"}]}, "by_thermodynamics": {"Ni(dmap)2": {"reaction": "179/14 Ni2Si(s) + Ni(dmap)2(g) → 6/7 Ni31Si12(s) + 1/2 Si3N4(s) + SiO2(s) + 4 C(s) + 6 CH4(g)", "electronic energy, and free energy at 200, 300 and 400 °C with each gas at 1 bar, in eV": {"rev-vdW-DF2": [-9.28, -13.01, -13.67, -14.32], "r²SCAN+rVV10": [-9.88, -13.6, -14.26, -14.91], "optB88-vdW": [-10.15, -13.87, -14.53, -15.18], "RPBE": [-9.22, -12.95, -13.61, -14.25]}}, "Si2Cl6": {"reaction": "1/2 Ni2Si(s) + Si2Cl6(g) → NiSi(s) + 3/2 SiCl4(g)", "electronic energy, and free energy at 200, 300 and 400 °C with each gas at 1 bar, in eV": {"rev-vdW-DF2": [-0.29, -0.54, -0.58, -0.63], "r²SCAN+rVV10": [-0.32, -0.58, -0.62, -0.66], "optB88-vdW": [-0.21, -0.47, -0.51, -0.55], "RPBE": [-0.27, -0.53, -0.57, -0.61]}}, "H2": "none"}, "decomposition_in_the_gas": {"method": "Single points in Gaussian bases in our DFT code, on PBE0-D3(BJ) structures, for the single steps that a search with the learned potential OrbMol-v2 found likeliest. Saddles have transition-state theory's rates, and bonds that break without one a ceiling, from rejoining at every collision. The rates are for 10 Pa of the vapour in 100 Pa of N2, and are forward ones alone, so less is lost where the products rejoin. Surfaces, chains and routes of several steps aren't counted, and can be far faster. Against 5 measured rates of silanes' and aluminium alkyls' eliminations at high pressure, the rates were off by a mean factor of 18.1 in ωB97M-V, 19.8 in PBE0-D3(BJ) and 86.0 in r²SCAN-D4. As free-energy barriers, in ωB97M-V, 8 differences between them of over 0.2 eV (0.68 on average) were 29% off, and 100% had the right sign. So ωB97M-V missed our pass mark (tenfold, with differences under 50% off and 85% right in sign). No transition metal's rate was checked, nor the slowing at low pressure. These rates aren't in the simulation.", "Ni(dmap)2": {"fastest_at_400_°C": "Ni(dmap)2 → NiH(dmap) + CH3N(CH3)CH2C(CH3)O", "doubts": ["Some of these results are doubtful; see the notes after them."], "log10 of the calculated channels' forward rate per second at 200, 300 and 400 °C": {"ωB97M-V": [-4.7, -1.4, 0.9], "PBE0-D3(BJ)": [-3.3, -0.3, 1.9], "r²SCAN-D4": [-3.3, 0.2, 2.5], "ωB97M(2)": [-8.7, -3.2, 0.1], "CCSD(T)": [-6.8, -1.6, 0.8]}, "notes_on_the_results": {"doubts": ["The total lacks Ni(dmap)2 → Ni(dmap)(CH3) + CH3N(CH3)CH2CHO, which has no rate but may be faster.", "The fastest channel, Ni(dmap)2 → NiH(dmap) + CH3N(CH3)CH2C(CH3)O, needs a change of spin, so its real rate may be lower by many powers of ten.", "ωB97M-V's energy of Ni(dmap)2 → NiH(dmap) + CH3N(CH3)CH2C(CH3)O is 44 kJ/mol below CCSD(T)'s 293 (both electronic), so the main value is unsure.", "The energy of Ni(dmap)2 → NiH(dmap) + CH3N(CH3)CH2C(CH3)O by ωB97M(2) lies 49 kJ/mol outside the other functionals' 243 to 262 (all electronic). Either side may be wrong."]}}, "Si2Cl6": {"fastest_at_400_°C": "Si2Cl6 → SiCl4 + SiCl2", "log10 of the calculated channels' forward rate per second at 200, 300 and 400 °C": {"ωB97M-V": [-7.2, -3.5, -1.0], "PBE0-D3(BJ)": [-7.7, -3.9, -1.3], "r²SCAN-D4": [-7.7, -4.0, -1.3], "ωB97M(2)": [-8.3, -4.4, -1.7], "CCSD(T)": [-8.8, -4.8, -2.1]}}, "H2": {"fastest_at_400_°C": "H2 → 2 H", "log10 of a ceiling on the calculated channels' forward rate per second at 200, 300 and 400 °C": {"ωB97M-V": [-39.8, -31.6, -25.8], "PBE0-D3(BJ)": [-38.0, -30.1, -24.5], "r²SCAN-D4": [-39.4, -31.3, -25.6], "ωB97M(2)": [-39.8, -31.6, -25.8], "CCSD(T)": [-40.2, -31.9, -26.1]}}}}, "simulated_growth": {"about": "Simulated every 25 °C. Growth is the metal's atoms a nm² in the last cycle, and counts from 0.15. It's unlimited, as in chemical vapour deposition, if it's over 30 or if a dose of the precursor by itself still deposits over a quarter as much after 200 to 1,900 s of it, on the shared steps, which lack any traps or routes that this cycle's add. That deposit may then still be changing, by tenfold or more. What one reactant deposits otherwise is named at about that share, and etching is a net loss of the metal. Such rates assume an endless supply of gas. Self-limited growth needn't be saturated, since the cycle may clear the residues that stop a reactant by itself. A window is where growth is self-limited, the metal's share of the deposit is within 9 at.% of the film's, the precursor doesn't go on depositing with its residues, and no foreign solid is named. One is named only if it's favoured at the end of every dose (in unlimited growth, of the precursor's), among the elements and the incomplete set of compounds, nearly all binary, that were calculated. The face also has to hold over one atom a nm² of each of its foreign elements, even if only in whole ligands, so a solid may be favoured within a window too. Of several, the one that gains most for each of its atoms is named, though another may be more stable. Where the cycles swing, and no solid passes that test in all of them, one that passes it in over half of them is named. Wherever growth passed those tests as self-limited, up to five cycles were also run with the precursor's dose 100 times as long, and likewise with that of any co-reactant with Al or Zn. The precursor's part of a deposit is its metal, and that co-reactant's is all the rest. Unless that part was then under 4.5 atoms a nm², or under 7.5 times the usual growth, whole runs followed with the dose 10 and 100 times as long, and one that swings gives its mean. A rise from one length to the next is steep if each usual dose's length adds over 0.15 atoms a nm², and over a quarter of the usual growth. Growth doesn't count as self-limited where that part passes 45 atoms a nm² (80 for the precursor on a metal, with a co-reactant of Si or B, or with one of Al or Zn where the precursor alone deposits under 0.15) with or after a steep rise, even if it then levels off. Where the hundredfold dose gave under 45, but over 13.5 and over 22.5 times the usual growth, a dose 1,000 times as long was run too, which counts only if its own rise is steep. All those runs start from the clean face, which a longer dose can poison sooner, so a rise can be missed. The amounts are given up to 400 °C, and not for the further runs. All four functionals put every checked deposition from a halide, a carbonyl or RuO4 too far uphill, by about half of its enthalpy's mean size, so a lack of growth, or etching, may be false even where they agree.", "doubt": "Any metal from the precursor by itself grows at this compound face's rates, though it would soon cover the face, so such growth may be false. The precursor's carbon has no sink in the model's main runs, so any that stays shuts the face, and limits the growth by assumption. A lack of deposition by the precursor alone, or a window's upper end, is therefore no sign that it's stable. In the other limit, if its carbon can also become graphite with no barrier, which may be too easy, the precursor alone first goes on depositing at 425 °C in rev-vdW-DF2. Only bare C atoms and chains become graphite, so any other fragments can jam the face, and delay that by over 100 K. At 375 °C in r²SCAN+rVV10 the cycles don't settle, but swing, and their mean is given. Such swings need the model's uniform layer, and may not be real. In rev-vdW-DF2 at 375 °C a dose converts or removes nearly all of the main solid in the one layer within reach, so with a deeper reach it might go on. Whether rev-vdW-DF2 has a window rests on which adsorbates are assumed to crowd each other.", "rev-vdW-DF2": {"outcomes": {"50 °C": "self-limited growth, off the film's composition, with solid SiO2 favoured", "75 °C": "no growth of Ni2Si", "100 to 125 °C": "self-limited growth, off the film's composition", "150 °C": "self-limited growth, off the film's composition, with solid C favoured", "175 to 225 °C": "self-limited growth, off the film's composition", "250 °C": "self-limited growth", "275 to 325 °C": "self-limited growth, off the film's composition", "350 °C": "self-limited growth", "375 °C": "self-limited growth; a dose converts or removes nearly all of the main solid within reach, so the amounts may depend on that assumed depth", "400 to 450 °C": "self-limited growth", "475 to 500 °C": "unlimited growth, with solid SiO2 favoured", "525 to 625 °C": "unlimited growth, off the film's composition, with solid C favoured"}, "°C": [100, 150, 200, 250, 350, 400], "Ni in a cycle": [0.16, 5.0, 5.7, 6.0, 8.5, 7.2, 7.8], "Si in a cycle": [0.041, 0.49, 0.72, 2.2, 2.4, 3.9], "Ni from the precursor alone, with no sink for its carbon": [0, 0, 0.026, 0, 0, 0], "Ni from the precursor alone, if its residues can form solids, and its carbon graphite, with no barrier": [0, 0, 0.027, 0, 0, 0, 0.051], "atoms a nm² in a cycle with longer doses of Ni(dmap)2": {"50 °C, where a longer dose's amounts are still changing": {"times as long": [1, 10, 100], "Ni": [0.3, 2.2, 2.4]}}, "still_changing_in_the_last_cycle": "50 to 75 °C", "earlier_cycles_that_did_grow_where_the_last_doesn't,_if_ten_or_more": {"75 °C": 63}, "where_the_layer_swings_from_cycle_to_cycle_so_that_the_last_ones'_mean_is_given": "375 °C", "C left in broken ligands by its first dose": [16, 15, 13, 12, 15, 15, 14]}, "r²SCAN+rVV10": {"outcomes": {"50 to 125 °C": "no growth of Ni2Si, with solid SiO2 favoured", "150 °C": "self-limited growth, with solid Si3N4 favoured", "175 °C": "self-limited growth, off the film's composition", "200 °C": "self-limited growth, with solid Si3N4 favoured", "225 °C": "self-limited growth", "250 to 375 °C": "self-limited growth; a dose converts or removes nearly all of the main solid within reach, so the amounts may depend on that assumed depth", "400 to 475 °C": "self-limited growth", "525 °C": "unlimited growth, with solid SiO2 favoured", "550 °C": "unlimited growth, with solid C favoured"}, "°C": [100, 150, 200, 250, 350, 400], "Ni in a cycle": [0, 3.5, 4.2, 4.2, 4.8, 4.9], "Si in a cycle": [0, 0.41, 1.7, 2.1, 2.4, 2.5], "Ni from the precursor alone, with no sink for its carbon": [0, 0, 0, 0, 0, 0, 0], "Ni from the precursor alone, if its residues can form solids, and its carbon graphite, with no barrier": [0, 0.015, 0.015, 0.012, 0.013, 0.014, 0.021], "still_changing_in_the_last_cycle": "50 and 100 to 125 °C", "earlier_cycles_that_did_grow_where_the_last_doesn't,_if_ten_or_more": {"50 °C": 35, "75 °C": 23, "125 °C": 11}, "where_the_layer_swings_from_cycle_to_cycle_so_that_the_last_ones'_mean_is_given": "200 and 375 to 450 °C", "C left in broken ligands by its first dose": [16, 14, 14, 13, 14, 14, 14], "at_125_°C_where_the_cycles_give_no_growth": {"most_limiting_step": "CH2CHCHNC* → CH2CHCH* + CN*, in the dose and purge of Si2Cl6. Its barrier on the bare face is 0.98 eV. Made ten times faster both ways, it raises the growth a few cycles later from 0.04 to 0.2, the most of 14 tried that pile up no residue. Over the last 20 of 200 more cycles the mean growth is 0.49 with that haste, and 0.032 without."}}, "optB88-vdW": {"outcomes": {"50 °C": "self-limited growth, off the film's composition, with solid SiO2 favoured", "75 to 100 °C": "no growth of Ni2Si", "125 °C": "self-limited growth", "150 °C": "self-limited growth, with solid SiO2 favoured", "175 °C": "self-limited growth, off the film's composition, with solid C favoured", "200 to 375 °C": "self-limited growth, off the film's composition", "400 to 450 °C": "self-limited growth", "475 to 500 °C": "unlimited growth, with solid SiO2 favoured", "525 to 650 °C": "unlimited growth, off the film's composition, with solid C favoured"}, "°C": [100, 150, 200, 250, 350, 400], "Ni in a cycle": [0.076, 0.29, 10, 11, 13, 12, 9.7], "Si in a cycle": [0.016, 0.11, 0.84, 1.6, 2.2, 2.4, 4.8], "Ni from the precursor alone, with no sink for its carbon": [0, 0, 0.027, 0, 0, 0, 0.058], "Ni from the precursor alone, if its residues can form solids, and its carbon graphite, with no barrier": [0, 0, 0.029, 0, 0, 0, 0.048], "atoms a nm² in a cycle with longer doses of Ni(dmap)2": {"50 °C, where a longer dose's amounts are still changing": {"times as long": [1, 10, 100], "Ni": [1.2, 3.5, 16]}}, "still_changing_in_the_last_cycle": "75 to 125 °C", "earlier_cycles_that_did_grow_where_the_last_doesn't,_if_ten_or_more": {"75 °C": 73, "100 °C": 14}, "C left in broken ligands by its first dose": [15, 16, 14, 11, 14, 15, 15]}, "RPBE": {"outcomes": {"50 to 625 °C": "no growth of Ni2Si", "650 °C": "self-limited growth, off the film's composition"}, "°C": [100, 150, 200, 250, 350, 400], "Ni in a cycle": [0, 0.0072, 0.011, 0.016, 0.026, 0.0071, 0.0074], "Si in a cycle": [0, 0, 0, 0, 0, 0, 0], "Ni from the precursor alone, with no sink for its carbon": [0, 0, 0, 0, 0.0057, 0, 0], "Ni from the precursor alone, if its residues can form solids, and its carbon graphite, with no barrier": [0, 0, 0, 0, 0, 0.0092, 0], "still_changing_in_the_last_cycle": "325 to 400 and 450 to 525 °C", "C left in broken ligands by its first dose": [0.0094, 0.024, 0.034, 0.042, 0.054, 0.065, 0.071], "at_400_°C_where_the_cycles_give_no_growth": {"left_on_each_nm2": {"Ni*": 2.8}, "most_limiting_step": "Ni(dmap)2* → Ni(dmap)* + dmap*, in the dose and purge of Ni(dmap)2. Its barrier on the bare face is 0.52 eV. Made ten times faster both ways, it raises the growth a few cycles later from 0.01 to 0.53, the most of 34 tried that pile up no residue. Over the last 20 of 200 more cycles the mean growth is 0.53 with that haste, and 0.057 without."}}, "rev-vdW-DF2, if every adsorbate crowds every other": {"50 °C": "self-limited growth, off the film's composition, with solid SiO2 favoured", "75 °C": "unlimited growth, off the film's composition, with solid SiO2 favoured", "100 °C": "no growth of Ni2Si, with solid SiO2 favoured", "125 to 150 °C": "self-limited growth, off the film's composition", "175 to 300 °C": "unlimited growth, off the film's composition, with solid C favoured", "325 to 425 °C": "self-limited growth, off the film's composition", "450 °C": "unlimited growth, off the film's composition, with solid SiO2 favoured", "500 to 525 °C": "unlimited growth, off the film's composition, with solid C favoured", "625 to 650 °C": "unlimited growth, off the film's composition, with solid C favoured"}, "rev-vdW-DF2, if a metal atom can join or leave the film with one halogen, as at a kink": {"50 °C": "self-limited growth, off the film's composition, with solid SiO2 favoured", "75 °C": "no growth of Ni2Si", "100 to 125 °C": "self-limited growth, off the film's composition", "150 °C": "self-limited growth, off the film's composition, with solid C favoured", "175 to 225 °C": "self-limited growth, off the film's composition", "250 °C": "self-limited growth", "275 to 325 °C": "self-limited growth, off the film's composition", "350 °C": "self-limited growth", "375 °C": "self-limited growth; a dose converts or removes nearly all of the main solid within reach, so the amounts may depend on that assumed depth", "400 to 450 °C": "self-limited growth", "475 to 500 °C": "unlimited growth, with solid SiO2 favoured", "525 to 625 °C": "unlimited growth, off the film's composition, with solid C favoured"}}, "one_simulated_cycle": {"about": "The mean of the last 30 of the 100 cycles, which swing, of rev-vdW-DF2's simulation at 375 °C, on each nm². Only the largest amounts are given.", "doses": [{"dose": "Ni(dmap)2", "gases_given_off_less_taken_up": {"H2(g)": 22, "CH3N(CH3)CH2C(CH3)O(g)": 9.6, "Ni(dmap)2(g)": -7.9, "HCN(g)": 4.4, "CO(g)": 2.0, "CH4(g)": 0.9, "C2H2(g)": 0.29}, "left_after_its_purge": {"CHCHC*": 4.5, "O*": 2.2, "SiOCH(CH2N(CH3)2)(CH3)*": 1.8, "Ni*": 0.73}, "change_in_solids": {"Ni2Si(s)": -1.7, "Ni3Si(s)": 1.7, "Ni31Si12(s)": 0.18, "Ni3Si2(s)": -0.033}}, {"dose": "Si2Cl6", "gases_given_off_less_taken_up": {"SiCl4(g)": 11, "Si2Cl6(g)": -9.0, "SiCl2(g)": 1.9, "SiCl3OCH(CH2N(CH3)2)(CH3)(g)": 0.8, "CH3N(CH3)CH2C(CH3)O(g)": 0.12, "H2(g)": 0.052, "HCl(g)": 0.047}, "left_after_its_purge": {"CHCHC*": 4.5, "O*": 2.2, "Si*": 1.7, "SiCl*": 1.2, "Cl*": 0.6, "SiClOCH(CH2N(CH3)2)(CH3)*": 0.55}, "change_in_solids": {"Ni2Si(s)": 5.5, "Ni3Si(s)": -1.7, "Ni31Si12(s)": -0.18, "Ni3Si2(s)": 0.073, "NiSi(s)": 0.027}}, {"dose": "H2", "gases_given_off_less_taken_up": {"H2(g)": -13, "CH3CHCH2(g)": 5.0, "H2O(g)": 2.7, "HCl(g)": 2.6, "CH4(g)": 1.0, "HCN(g)": 0.7, "CH3N(CH3)CH2C(CH3)O(g)": 0.17}, "left_after_its_purge": {"Si*": 3.9}, "change_in_solids": {}}]}, "simulated_window_up_to_400_°C": {"rev-vdW-DF2": "250 and 350 to 400 °C", "r²SCAN+rVV10": "225 to 400 °C", "optB88-vdW": "125 and 400 °C", "RPBE": "none", "agreement": "The functionals disagree on whether there is one.", "rev-vdW-DF2, if every adsorbate crowds every other": "none", "rev-vdW-DF2, if a metal atom can join or leave the film with one halogen, as at a kink": "250 and 350 to 400 °C", "what the precursor's own deposition leaves of each window if its carbon can also become graphite with no barrier": {"rev-vdW-DF2": "250 and 350 to 400 °C", "r²SCAN+rVV10": "225 to 400 °C", "optB88-vdW": "125 and 400 °C"}, "caveat": "Within rev-vdW-DF2's window, a long dose of the precursor by itself favours solid C. It might go on decomposing on that solid, which the model can't show, so a real window may end far lower.", "solids_within_a_cycle": "At 375 °C, in most or all of the last cycles, rev-vdW-DF2 favours solid SiO2 after Ni(dmap)2, by 0.87 eV an atom; and SiO2 after Si2Cl6, by 1.23 eV an atom. The model keeps such atoms on top, for another dose to remove, so a real film may be less pure, or that solid.", "self-limited growth, without the window's other conditions": {"rev-vdW-DF2": "50 and 100 to 400 °C", "r²SCAN+rVV10": "150 to 400 °C", "optB88-vdW": "50 and 125 to 400 °C", "RPBE": "none"}}}